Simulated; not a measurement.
{"formula": "Rh3PtSi2", "space_group": "Pmc2_1", "property": "orbital make-up of the electronic states", "method": {"name": "r²SCAN, with Löwdin's projections of the states", "program": "our DFT code", "known_error": "In our tests on 61 crystals, our DFT code and VASP agreed within 0.05 eV on a centre and 1 point on a share nine times in ten, but another choice of orbitals often changes a share by 10 to 60% of itself, and typically moves a centre by 0.1 eV, or by 0.3 for an early metal's d and 0.7 for a metal's p."}, "notes": ["Our DFT code projects the states on free atoms' orbitals, made orthogonal by Löwdin's method, and our own script averages over energy, so counts and shares are approximate.", "A shell's centre is the mean energy of the middle 80% of its filled states, over all its element's atoms, and its marks are the means around their 10% and 90% points. Its count includes its share of the bonds, so a formally empty shell has one too.", "Energies are from the Fermi level, and states are counted down to −12 eV, or −17 for Si 3p. A shell may have gaps between its marks, so its centre is a mean and needn't be a level. Weight in a distant band can pull a mark far out, and the centre too.", "Densities of states are of both spins, and are converged to about 5%, except beside narrow peaks and in dips. Those at the Fermi level are averaged over about 0.1 eV, so beside a steep edge they take in its tail.", "The rest of the states lies in shells that aren't named, such as most elements' outer s, or in no orbital, as between the atoms. Most metals' empty p shells aren't projected on, so their neighbours' counts and shares take in part of that weight.", "These states are calculated without spin–orbit coupling, which would split Pt 5d."], "values": {"filled_shells": {"Rh 4d": {"electrons_per_atom": 8.4, "centre_eV": -2.93, "lower_mark_eV": -5.7, "upper_mark_eV": -0.8}, "Pt 5d": {"electrons_per_atom": 9.0, "centre_eV": -3.85, "lower_mark_eV": -6.3, "upper_mark_eV": -1.2}, "Si 3p": {"electrons_per_atom": 2.6, "centre_eV": -4.85, "lower_mark_eV": -7.0, "upper_mark_eV": -1.8}}, "states_at_the_fermi_level_per_eV_per_atom": 0.59, "mean_states_per_eV_per_atom_in_ranges_from_the_fermi_level": {"−1.5 to 0 eV": 0.86, "−0.3 to 0 eV": 0.67, "0 to 0.3 eV": 0.56, "0 to 1.5 eV": 0.31}, "shares_at_the_fermi_level_percent": {"Rh 4d": 68, "Pt 5d": 12, "Si 3p": 12, "the rest": 8}, "states_at_the_fermi_level_per_eV_per_atom_of_its_element": {"Rh 4d": 0.81, "Pt 5d": 0.43, "Si 3p": 0.22}}, "structure": {"cell": {"a": 3.919, "b": 7.289, "c": 5.673}, "sites": [["Rh", "2a", 0, 0.0618, 0], ["Rh", "2a", 0, 0.3231, 0.3774], ["Rh", "2b", 0.5, 0.1818, 0.6817], ["Pt", "2b", 0.5, 0.4295, 0.0589], ["Si", "2a", 0, 0.3549, 0.7951], ["Si", "2b", 0.5, 0.1322, 0.2711]], "relaxed_in": "r²SCAN", "starting_structure": "a calculated one from the Alexandria database"}, "ground_state": {"method": "r²SCAN", "program": "our DFT code", "energy_above_hull_meV_per_atom": 76, "magnetic_order": "none"}, "notes_on_the_results": {"notes": ["Within 1.5 eV of the Fermi level the density of states, per eV and atom and averaged over about 0.1 eV, is highest (1.26) at the lower end of that range. Within 1.5 eV of the Fermi level it is lowest (0.19) at +1.35 eV."]}, "run_times": {"this_property": ["Our DFT code, r²SCAN single point with density of states (12 atoms, 270 k-points, 1,836-point k-mesh for the density of states): 2.2 min on 16 vCPUs (Intel Xeon)."]}}